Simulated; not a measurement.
{"formula": "Ta5WMn4", "space_group": "P4/mmm", "property": "plasma frequency and Fermi velocity", "method": {"name": "r²SCAN", "program": "The DFT code and BoltzTraP2 26.3.1", "known_error": "In our tests on 28 metals, its plasma frequencies missed the measured ones by 13% in the median and were mostly too high, most of all in the magnets Fe and FeSn, at 1.7 and 2.6 times the measured."}, "notes": ["BoltzTraP2 interpolated the bands from 16641 irreducible k-points. The sums over the Fermi surface are at 300 K, without spin–orbit coupling. The plasma frequency is Drude's, unscreened. All electrons are taken to have one mean free path λ, which isn't calculated. Correlations that make electrons heavier are left out."], "values": {"plasma_frequency_eV": 4.38, "rms_fermi_velocity_1e5_m_per_s": 4.62, "resistivity_times_mean_free_path_1e-16_ohm_m2": 13.6, "lowest_plasma_frequency_eV": 3.59, "highest_plasma_frequency_eV": 4.73, "resistivity_times_mean_free_path_along_best_axis_1e-16_ohm_m2": 11.3, "resistivity_times_mean_free_path_along_worst_axis_1e-16_ohm_m2": 23.3}, "structure": {"cell": {"a": 3.081, "c": 15.508}, "sites": [["Ta", "1a", 0, 0, 0], ["Ta", "2g", 0, 0, 0.1952], ["Ta", "2g", 0, 0, 0.3912], ["W", "1d", 0.5, 0.5, 0.5], ["Mn", "2h", 0.5, 0.5, 0.0976], ["Mn", "2h", 0.5, 0.5, 0.2927]], "relaxed_in": "r²SCAN", "starting_structure": "a calculated one from the Alexandria database"}, "ground_state": {"method": "r²SCAN", "program": "dft", "energy_above_hull_meV_per_atom": 41, "magnetic_order": "none"}, "notes_on_the_results": {"notes": ["The plasma frequency is 4.73 eV in the ab plane and 3.59 along c, with a root mean square of 4.38. On their own k-mesh, these sums have 0.51 states per eV and atom at the Fermi level.", "The resistivity times λ is 11.3 × 10⁻¹⁶ Ω m² in the ab plane and 23.3 along c, with a harmonic mean of 13.6."]}, "run_times": {"this_property": ["r²SCAN single point with band energies (10 atoms, 324 k-points, bands at 63 k-points): 16 s on 4 vCPUs (AMD EPYC).", "r²SCAN single point with band energies, 29 runs (10 atoms, 324 k-points): from 9 s (bands at 144 k-points) to 31 s (bands at 1,280 k-points) on 16 vCPUs (AMD EPYC), summing to 10 min.", "BoltzTraP2, band interpolation and Boltzmann transport, 5 runs (10 atoms): from 4 s (7 bands, 63 irreducible k-points) to 37 s (8 bands, 2,240 irreducible k-points) on 4 vCPUs, summing to 62 s.", "BoltzTraP2, band interpolation and Boltzmann transport, 2 runs (10 atoms, 8 bands): 3.7 min (6,045 irreducible k-points) and 27 min (16,641 irreducible k-points) on 32 vCPUs.", "Together these used 19 vCPU-hours."]}}